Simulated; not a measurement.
{"formula": "Ba2VSi2O8", "space_group": "P4bm", "property": "magnetic ordering temperature, exchange couplings and magnons", "method": {"name": "r²SCAN+U (U = 1 eV on V) fit to collinear orders' energies, with a classical Monte Carlo", "program": "The DFT code and UppASD 6.0.2", "known_error": "On oxides and fluorides with a U it was mostly too low, and came within a quarter of the measured ordering temperature for 7 of 9 in our first test but only 1 of 11 in a second, where it gave 0.1 to 2 times the measured one, and it was far too high for a ferromagnetic iodide."}, "notes": ["These values belong to the calculated collinear order, which may well not be the real one, and another order would have others.", "The couplings are from the energies of collinear orders, with the relaxed crystal held. 13 runs were made, in cells of up to 52 atoms. The k-meshes have 12 to 27 points.", "The model leaves out anisotropy, which can hold a collinear order against a small gain.", "The Curie–Weiss temperature is much rougher than an ordering temperature, and can have the wrong sign where couplings compete.", "A coupling's neighbours are the number of such pairs that an atom of its first site has, on average.", "With the same couplings, quantum spins S would have mean-field and Curie–Weiss temperatures (S + 1)/S times as large as these classical ones.", "With a U the couplings and magnons may still be too strong. Classical spins order too low, which can hide that in the temperature.", "The remaining notes are on the crystal's structure and ground state.", "r²SCAN+U can choose the wrong magnetic order, or give one to a crystal that really has none.", "A U can give moments to a compound with one d electron that really has none, as it does the metal SrVO₃, and VO₂, whose ions really pair."], "caution": "Some of these results are doubtful; see the notes after them.", "values": {"neel_temperature_K": null, "mean_field_temperature_K": null, "curie_weiss_temperature_K": -0.86, "model_keeps_the_order": false, "magnon_bandwidth_meV": null, "mean_spins_with_what_they_induce_μB": {"V": 1.0}, "chief_couplings": [{"pair": "V–V", "distance_Å": 5.23, "neighbours": 2, "spins": "parallel", "J_meV": 0.0}, {"pair": "V–V", "distance_Å": 6.01, "neighbours": 4, "spins": "opposed", "J_meV": -0.05}, {"pair": "V–V", "distance_Å": 7.97, "neighbours": 8, "spins": "opposed", "J_meV": 0.0}, {"pair": "V–V", "distance_Å": 8.51, "neighbours": 4, "spins": "parallel", "J_meV": -0.01}]}, "structure": {"cell": {"a": 8.506, "c": 5.229}, "sites": [["Ba", "4c", 0.1717, 0.6717, 0], ["V", "2a", 0, 0, 0.4609], ["Si", "4c", 0.3704, 0.8704, 0.4777], ["O", "2a", 0, 0, 0.7721], ["O", "2b", 0.5, 0, 0.3657], ["O", "4c", 0.3714, 0.8714, 0.7825], ["O", "8d", 0.0775, 0.2055, 0.3454]], "relaxed_in": "r²SCAN+U (U = 1 eV on V)", "starting_structure": "a measured one from the Crystallography Open Database"}, "ground_state": {"method": "r²SCAN+U", "program": "dft", "energy_above_hull_meV_per_atom": 0, "magnetic_order": "antiferromagnetic", "kind_of_order_is_decided_in_this_method": false}, "notes_on_the_results": {"notes": ["They are fitted to E = −Σ J e·e over pairs of unit vectors, so a positive J favours parallel spins. There are 4 couplings, out to 8.5 Å, which take in those of longer bonds. The fit misses the energies by 0.00 meV per spin, where those energies span 0.20 meV per spin.", "All of one atom's couplings add up to: V +0.12 meV. In such a sum each counts as positive where it favours this order. In the model, parallel spins lie 0.17 meV per spin above this order, with the structure held.", "Cooled in UppASD, the model ends in another collinear order, 0.02 meV per spin below this order. That gain is 27.5% of the cooled state's energy. In that state the V–V pairs at 5.23 Å that are parallel in this order have a mean cosine of −1.00, and the V–V pairs at 7.97 Å that are opposed in this order have a mean cosine of +1.00.", "In a classical Monte Carlo (UppASD) the cooled state orders at 0.40 K, against 0.65 K in mean field. Since that state isn't the collinear order that was calculated, neither of its temperatures is given as a value.", "The remaining notes are on the crystal's structure and ground state.", "The magnetic order is undecided, since the lowest states are too close to rank with confidence.", "The gap depends on the order: in r²SCAN+U and on the same k-points, another state, with a net moment of 1.0 μB per formula unit, has a gap that is 0.10 eV narrower."]}, "run_times": {"this_property": ["r²SCAN+U single point, 2 runs (26 atoms, 24 k-points, spin-polarised): 53 to 57 s each on 4 vCPUs.", "r²SCAN+U single point, 11 runs (52 atoms, spin-polarised): from 21 s to 62 s (both of those: 3×3×3 k-mesh) on 16 vCPUs, summing to 7.8 min.", "UppASD, classical Heisenberg Monte Carlo temperature scan with the model's ground state (2 spins and 18 couplings per cell, supercells of some thousands of spins): 34 s on 16 vCPUs (AMD EPYC).", "Together these used 2.3 vCPU-hours."]}}